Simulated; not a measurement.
{"formula": "Li2HPO4", "space_group": "Pmn2_1", "property": "orbital make-up of the electronic states", "method": {"name": "r²SCAN, with Löwdin's projections of the states", "program": "our DFT code", "known_error": "In our tests on 61 crystals, our DFT code and VASP agreed within 0.05 eV on a centre and 1 point on a share nine times in ten, but another choice of orbitals often changes a share by 10 to 60% of itself, and typically moves a centre by 0.1 eV, or by 0.3 for an early metal's d and 0.7 for a metal's p."}, "notes": ["Our DFT code projects the states on free atoms' orbitals, made orthogonal by Löwdin's method, and our own script averages over energy, so counts and shares are approximate.", "A shell's centre is the mean energy of the middle 80% of its filled states, over all its element's atoms, and its marks are the means around their 10% and 90% points. Its count includes its share of the bonds, so a formally empty shell has one too.", "What a shell has below the lowest energy that is counted, as in the 2s bands of N, O and F, is left out, so its count can be short.", "Energies are from the valence-band top, and states are counted down to −12 eV. A shell may have gaps between its marks, so its centre is a mean and needn't be a level. Weight in a distant band can pull a mark far out, and the centre too.", "The shares of the highest filled and the lowest empty state are means over any states that are degenerate with them. Those within 0.3 eV can differ, since a flatter band nearby can outweigh that state.", "The remaining notes are on the crystal's structure and ground state.", "The gap in r²SCAN is typically 20 to 30% too narrow, by our tests."], "caution": "Some of these results are doubtful; see the notes after them.", "values": {"filled_shells": {"H 1s": {"electrons_per_atom": 0.3, "centre_eV": -7.56, "lower_mark_eV": -8.7, "upper_mark_eV": -4.0}, "P 3p": {"electrons_per_atom": 1.1, "centre_eV": -4.85, "lower_mark_eV": -7.8, "upper_mark_eV": -2.5}, "O 2p": {"electrons_per_atom": 5.1, "centre_eV": -2.77, "lower_mark_eV": -6.4, "upper_mark_eV": -0.6}}, "shares_within_0.3_eV_of_the_valence_band_top_percent": {"O 2p": 98, "the rest": 1}, "shares_within_0.3_eV_of_the_conduction_band_bottom_percent": {"H 1s": 11, "O 2p": 4, "the rest": 84}, "shares_of_the_highest_filled_state_percent": {"O 2p": 99, "the rest": 1}, "shares_of_the_lowest_empty_state_percent": {"H 1s": 11, "O 2p": 3, "the rest": 86}}, "structure": {"cell": {"a": 6.441, "b": 5.146, "c": 4.75}, "sites": [["Li", "4b", 0.2373, 0.1652, 0], ["H", "2a", 0, 0.4939, 0.4141], ["P", "2a", 0, 0.6642, 0.9897], ["O", "2a", 0, 0.3784, 0.9152], ["O", "2a", 0, 0.6706, 0.3392], ["O", "4b", 0.1962, 0.8075, 0.9041]], "relaxed_in": "r²SCAN", "starting_structure": "a calculated one from the Alexandria database"}, "ground_state": {"method": "r²SCAN", "program": "our DFT code", "energy_above_hull_meV_per_atom": 35, "magnetic_order": "none"}, "notes_on_the_results": {"notes": ["The rest of the states lies in shells that aren't named, such as most elements' outer s, or in no orbital, as between the atoms. At the conduction-band bottom it is so large that the named shells are a poor description. Most metals' empty p shells aren't projected on, so their neighbours' counts and shares take in part of that weight."]}, "run_times": {"this_property": ["Our DFT code, r²SCAN single point with density of states (16 atoms, 120 k-points, 1,188-point k-mesh for the density of states): 30 s on 16 vCPUs (Intel Xeon)."]}}